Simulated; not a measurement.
{"formula": "Zn4Se3S", "space_group": "R3m", "property": "spontaneous polarisation and its reversal", "method": {"name": "r²SCAN, with a search for a non-polar structure from which the Berry phase could be followed, at 0 K", "program": "The DFT code, with our own scripts for that search", "known_error": "The error of these figures isn't known, since our tests against measurement counted no such run."}, "notes": ["The search can miss a real ferroelectric, as in our tests it did NaNO₂, which reverses by turning its groups.", "The remaining notes are on the crystal's structure and ground state.", "The gap in r²SCAN is typically 20 to 30% too narrow, by our tests."], "caution": "Some of these results are doubtful; see the notes after them.", "values": {"spontaneous_polarisation_μC_per_cm2": null, "switching_barrier_upper_bound_meV_per_atom": null, "polar_well_depth_upper_bound_meV_per_atom": null, "ideal_switching_field_upper_bound_MV_per_cm": null}, "structure": {"cell": {"a": 3.957, "c": 38.791}, "sites": [["Zn", "3a", 0, 0, 0], ["Zn", "3a", 0, 0, 0.2482], ["Zn", "3a", 0, 0, 0.4966], ["Zn", "3a", 0, 0, 0.7448], ["Se", "3a", 0, 0, 0.3114], ["Se", "3a", 0, 0, 0.5598], ["Se", "3a", 0, 0, 0.8081], ["S", "3a", 0, 0, 0.0602]], "relaxed_in": "r²SCAN", "starting_structure": "a calculated one from the Alexandria database"}, "ground_state": {"method": "r²SCAN", "program": "dft", "energy_above_hull_meV_per_atom": 9, "magnetic_order": "none"}, "notes_on_the_results": {"notes": ["This run failed a check, so its figures are only in these notes, as calculated, and aren't given as values. The non-polar structure that was found is so distant that, without a firm path to it, it says little of the polar well.", "No polarisation or barrier is given. The reference is a non-polar structure halfway to the reversed crystal, but it has no gap, or one under 0.15 eV, in r²SCAN (whose gaps are usually too narrow). Each atom is taken straight to a nearby place of its kind in the reversed copy, so routes on which a group turns far, and most on which layers slide, aren't tried.", "Relaxed with its symmetry held, the reference has space group P-3m1, and came out 354 meV per atom above the crystal.", "With its own axes and origin, it has a = 3.828 Å and c = 12.834 Å, with Zn at 2d (1/3, 2/3, 0.1227), Zn at 2d (1/3, 2/3, 0.5995), Se at 1a (0, 0, 0), Se at 2d (1/3, 2/3, 0.7772) and S at 1b (0, 0, 0.5).", "The reference lies so high that it says little of how firmly the crystal is polar, and no depth is given for the polar well.", "The search found only far references, which take a large shear, or a shift of over 1.2 Å for some atom or 0.56 Å as a root mean square. A real crystal may well not switch by so long a route.", "Of three far references that were found, DFT was given only the nearest two."]}, "run_times": {"this_property": ["The learned potential PET-OMat, screening of polarisation-switching paths (8 atoms, 3 paths): 21 s on 4 vCPUs (AMD EPYC).", "r²SCAN relaxation, 2 runs (8 atoms, 60 k-points): 26 s (15 steps) and 27 s (14 steps) on 4 vCPUs (AMD EPYC).", "r²SCAN relaxation, 4 runs (8 atoms): from 11 s (256 k-points, 6 steps) to 21 s (540 k-points, 5 steps) on 16 vCPUs (AMD EPYC), summing to 61 s.", "Together these used 21 vCPU-minutes."]}}